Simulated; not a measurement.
{"material": "amorphous SiO₂/largely crystalline HfO₂ with an oxide layer of 75% Sm and 25% Ga", "family": "dipole layers between amorphous silica and largely crystalline hafnia", "design": {"dopant": "Sm", "codopant": "Ga", "share": 25}, "added_cations_1e14_per_cm2": {"Ga": 1.81, "Sm": 5.44}, "method": "Learned potentials made this structure. NEP89 quenched the two films, and PET-MAD relaxed them, and then, with every mass set to 25 u, melted the middle of the stack at 5000 K, held it at 3200 K for 4.5 ps, cooled it to 1400 K in 9 ps and then to 100 K, and relaxed it. r²SCAN in our DFT code at 500 eV (PAW, Γ point, dipole correction) then relaxed it for up to 12 steps, towards 0.12 eV/Å. Atoms tagged 0 stayed where the potentials put them, and those tagged 2 moved as one body. The undoped stacks' and crystalline oxides' values were calculated beforehand in our DFT code, with the same PAW files. A threshold shift is the vacuum step of a blank, which is the same stack with a layer of HfO₂, less this stack's. The learned potential is poor for open 4f shells, so it melted Y in place of Sm, and only the DFT relaxation tells the two apart. There Sm is trivalent, with its 4f electrons held in the core, so their levels are left out of the gap.", "check_against_measurements": "This method missed its check: for six elements, differences between mean shifts were 0.32 V off, where 0.25 was allowed and predicting no change gives 0.44. That supports a large change's direction, and not its size. The other quantities are unchecked. No measured shift was compared for Ga. No measured shift was compared for Sm.", "limits": "There is no silicon channel, gate metal or fixed charge, and the layer was put at the interface by hand. The potentials have no explicit long-range electrostatics. PET-MAD's energies favour large dipoles more than r²SCAN's do, so it probably exaggerates differences between layers. The slab's free faces can set its gap. The melt's height is fixed by an assumed volume for each oxide, which the added thickness mostly repeats.", "note": "This is one small glass. Its step scatters from glass to glass by 0.6 to 1.2 V, depending on the layer, so only the mean of many is a prediction. A state's shares are as our DFT code divides it among the atoms, and another division would give other shares.", "caution": "Some of these results are doubtful; see the notes after them.", "zero_of_the_shifts": "The blank only adds HfO₂ to HfO₂, which should shift nothing, yet its vacuum step lies 0.26 ± 0.05 V from that of the stack with no layer, for an unknown cause. So the zero of these shifts is unsure by about that much, and those from the blank were mostly more negative than the measured ones.", "threshold_shift_of_all_cells_V": {"mean": -0.354, "standard_error": 0.072, "cells": 126, "mean_from_the_stack_with_no_layer": -0.102}, "r2SCAN": {"vacuum_step_hafnia_less_silica_eV": -0.642, "slab_gap_eV": 4.081, "highest_filled_state_shares": {"Si": 0.0, "O": 0.95, "Hf": 0.05, "Sm": 0.0, "Ga": 0.0}, "lowest_empty_state_shares": {"Si": 0.04, "O": 0.62, "Hf": 0.09, "Sm": 0.1, "Ga": 0.15}, "threshold_shift_V": -0.831, "largest_force_left_eV_per_angstrom": 0.054, "dopants": {"Ga": {"effective_coordination_number": 3.94, "oxygen_bond_angstrom": 1.879, "share_of_its_oxygens_on_Si": 0.0, "share_of_its_oxygens_on_Hf": 0.83}, "Sm": {"effective_coordination_number": 5.68, "oxygen_bond_angstrom": 2.344, "share_of_its_oxygens_on_Si": 0.46, "share_of_its_oxygens_on_Hf": 0.5}}, "Si_O_Si_bridges": 44, "oxygens_on_one_Si": 8, "O_O_bonds": 0}, "structure_from_the_learned_potentials": {"cell_angstrom": [10.5, 10.5, 29.0], "elements": "Si Si O O O O O Si O O Si O O O Si O O O Si O O Si Si O O O O Si O O O O Si O Si O Si O Si O O O O O Si O Si Si Si O O Si Si O O O O O O Si O O O O O Si O Si Si O Si O O O O Hf O Hf Hf Hf O O O O O O Hf Hf Hf O O O Hf Hf Hf O O O O O Hf O O O O Hf Hf O O Hf O Hf O O O Hf Hf O O O Hf Hf O O Hf O Hf Hf O Hf O Hf O O O O O O O O O O O O O O Sm O O O Ga O Ga O O O O Sm Sm Sm O O Sm Sm", "tags": "00011101010000001100100100011011000111101101111110000000010110110001011022212212211211211212211211212222111122221212121212111122212211111111222211111111111111111111", "positions_angstrom": [[7.484, 8.54, 6.171], [7.099, 0.85, 6.159], [1.597, 6.34, 5.828], [5.772, 0.151, 11.855], [5.599, 4.527, 12.138], [8.44, 0.341, 11.424], [4.735, 9.194, 8.837], [1.9, 9.062, 11.565], [6.748, 2.186, 5.293], [0.629, 10.113, 11.463], [2.865, 2.581, 6.296], [6.34, 3.605, 7.404], [8.898, 7.745, 6.218], [1.711, 3.65, 5.859], [1.023, 4.974, 6.47], [5.766, 0.5, 7.059], [3.216, 5.813, 11.978], [8.008, 4.902, 12.035], [5.43, 6.338, 5.934], [4.28, 2.982, 5.656], [6.963, 2.501, 11.11], [6.027, 9.98, 8.31], [9.657, 0.68, 7.99], [9.948, 2.902, 11.549], [5.428, 6.012, 7.55], [2.886, 7.628, 7.785], [1.308, 4.886, 8.072], [4.01, 4.407, 11.791], [1.299, 6.27, 10.292], [9.919, 5.189, 6.278], [6.685, 0.378, 9.476], [9.284, 4.138, 14.104], [6.574, 5.019, 8.186], [10.076, 2.051, 8.784], [5.82, 3.424, 5.863], [1.504, 3.16, 10.105], [6.945, 0.85, 11.0], [3.437, 3.539, 13.047], [1.664, 6.197, 11.84], [6.456, 7.503, 5.505], [3.242, 1.391, 10.47], [9.836, 4.611, 9.623], [7.07, 8.876, 7.719], [1.448, 7.715, 12.396], [6.906, 4.134, 11.17], [6.571, 4.788, 9.752], [10.358, 3.682, 12.954], [4.678, 10.156, 12.97], [9.539, 9.76, 10.851], [3.097, 2.569, 7.895], [2.08, 8.963, 5.699], [1.762, 10.338, 6.53], [2.645, 7.499, 6.181], [8.332, 1.097, 7.179], [2.472, 10.2, 7.973], [7.482, 9.965, 5.359], [10.321, 6.966, 8.229], [2.476, 8.664, 10.131], [4.007, 6.961, 5.491], [0.417, 5.728, 9.104], [4.231, 1.013, 13.734], [2.395, 1.121, 5.775], [9.592, 10.058, 9.214], [3.895, 3.868, 10.264], [0.201, 0.15, 6.859], [9.241, 6.435, 7.108], [7.943, 5.784, 7.799], [10.397, 3.113, 9.976], [3.154, 8.936, 8.707], [9.231, 8.3, 11.432], [2.979, 2.666, 9.55], [5.884, 4.93, 5.207], [5.532, 4.186, 21.777], [5.535, 7.687, 21.77], [8.06, 0.693, 21.971], [0.085, 7.519, 19.682], [8.057, 7.691, 21.968], [4.276, 0.686, 23.354], [5.539, 0.843, 19.6], [9.526, 4.189, 23.366], [2.806, 7.683, 21.961], [2.334, 5.145, 15.976], [4.242, 2.502, 19.835], [0.285, 0.699, 21.773], [1.325, 3.983, 18.016], [1.542, 5.95, 19.949], [4.277, 4.184, 23.36], [8.119, 2.542, 18.136], [2.608, 9.65, 17.444], [5.566, 2.438, 23.734], [8.818, 9.224, 16.323], [0.282, 4.187, 21.783], [9.526, 7.69, 23.355], [3.888, 3.98, 15.103], [0.117, 4.213, 19.636], [3.126, 2.432, 23.789], [1.032, 9.391, 19.954], [9.46, 2.538, 19.65], [0.318, 9.441, 23.717], [6.037, 9.519, 16.598], [1.694, 9.437, 22.25], [0.284, 7.685, 21.772], [2.81, 0.69, 21.964], [3.127, 9.434, 23.775], [9.112, 0.208, 18.524], [0.184, 0.79, 19.672], [5.49, 4.148, 19.656], [3.254, 7.746, 17.655], [8.376, 5.945, 23.788], [9.529, 0.69, 23.358], [5.537, 0.697, 21.775], [1.69, 2.437, 22.263], [5.681, 3.009, 15.056], [5.565, 9.438, 23.722], [9.255, 4.508, 17.805], [6.942, 5.939, 22.259], [2.795, 2.481, 18.431], [8.057, 4.19, 21.98], [9.441, 5.801, 20.043], [3.127, 5.939, 23.786], [7.908, 5.968, 18.609], [6.944, 9.441, 22.258], [1.464, 2.472, 20.155], [3.915, 0.457, 18.413], [7.449, 9.217, 17.964], [6.79, 2.464, 20.11], [4.275, 7.684, 23.349], [1.69, 5.934, 22.262], [8.379, 9.44, 23.786], [2.484, 5.951, 17.876], [0.316, 5.941, 23.734], [6.942, 2.44, 22.265], [0.561, 6.968, 17.726], [7.416, 6.696, 14.265], [5.022, 5.571, 15.04], [6.639, 9.67, 19.846], [6.637, 5.804, 20.121], [6.799, 4.158, 18.093], [6.583, 1.227, 17.841], [1.37, 0.966, 18.048], [8.378, 2.439, 23.793], [5.566, 5.938, 23.726], [0.318, 2.436, 23.736], [2.806, 4.186, 21.977], [0.949, 2.786, 13.714], [8.805, 7.931, 18.93], [2.447, 1.568, 12.535], [3.099, 9.82, 12.362], [6.97, 7.219, 17.381], [9.35, 2.027, 16.553], [9.893, 0.269, 16.746], [0.778, 9.521, 16.449], [10.247, 7.962, 16.285], [3.504, 2.584, 16.549], [10.17, 6.606, 15.104], [0.541, 5.22, 12.546], [3.886, 4.706, 18.574], [0.116, 4.465, 16.008], [9.127, 6.745, 13.043], [5.064, 0.927, 15.983], [5.24, 8.944, 13.788], [3.384, 10.102, 15.837], [6.907, 4.595, 14.17], [5.801, 7.657, 15.425]]}, "structure_after_r2SCAN": {"cell_angstrom": [10.5, 10.5, 29.0], "elements": "Si Si O O O O O Si O O Si O O O Si O O O Si O O Si Si O O O O Si O O O O Si O Si O Si O Si O O O O O Si O Si Si Si O O Si Si O O O O O O Si O O O O O Si O Si Si O Si O O O O Hf O Hf Hf Hf O O O O O O Hf Hf Hf O O O Hf Hf Hf O O O O O Hf O O O O Hf Hf O O Hf O Hf O O O Hf Hf O O O Hf Hf O O Hf O Hf Hf O Hf O Hf O O O O O O O O O O O O O O Sm O O O Ga O Ga O O O O Sm Sm Sm O O Sm Sm", "tags": "00011101010000001100100100011011000111101101111110000000010110110001011022212212211211211212211211212222111122221212121212111122212211111111222211111111111111111111", "positions_angstrom": [[7.484, 8.54, 6.171], [7.099, 0.85, 6.159], [1.597, 6.34, 5.828], [5.726, 0.301, 11.822], [5.58, 4.446, 12.094], [8.45, 0.326, 11.421], [4.735, 9.194, 8.837], [1.915, 8.979, 11.553], [6.748, 2.186, 5.293], [0.653, 10.069, 11.46], [2.865, 2.581, 6.296], [6.34, 3.605, 7.404], [8.898, 7.745, 6.218], [1.711, 3.65, 5.859], [1.023, 4.974, 6.47], [5.766, 0.5, 7.059], [3.226, 5.801, 11.933], [8.026, 4.868, 11.945], [5.43, 6.338, 5.934], [4.28, 2.982, 5.656], [7.028, 2.501, 11.011], [6.027, 9.98, 8.31], [9.657, 0.68, 7.99], [10.026, 2.794, 11.528], [5.428, 6.012, 7.55], [2.886, 7.628, 7.785], [1.308, 4.886, 8.072], [3.998, 4.382, 11.708], [1.295, 6.252, 10.295], [9.919, 5.189, 6.278], [6.723, 0.341, 9.469], [9.185, 3.964, 13.988], [6.574, 5.019, 8.186], [10.076, 2.051, 8.784], [5.82, 3.424, 5.863], [1.537, 3.105, 10.11], [6.967, 0.864, 10.974], [3.34, 3.455, 12.844], [1.653, 6.141, 11.844], [6.456, 7.503, 5.505], [3.297, 1.346, 10.37], [9.858, 4.589, 9.632], [7.07, 8.876, 7.719], [1.445, 7.661, 12.402], [6.895, 4.116, 11.133], [6.537, 4.805, 9.741], [10.335, 3.639, 12.915], [4.642, 10.275, 12.923], [9.546, 9.756, 10.816], [3.097, 2.569, 7.895], [2.08, 8.963, 5.699], [1.762, 10.338, 6.53], [2.645, 7.499, 6.181], [8.332, 1.097, 7.179], [2.472, 10.2, 7.973], [7.482, 9.965, 5.359], [10.321, 6.966, 8.229], [2.437, 8.617, 10.096], [4.007, 6.961, 5.491], [0.415, 5.726, 9.105], [3.951, 1.04, 13.655], [2.395, 1.121, 5.775], [9.611, 10.066, 9.196], [3.908, 3.892, 10.162], [0.201, 0.15, 6.859], [9.241, 6.435, 7.108], [7.943, 5.784, 7.799], [10.43, 3.097, 9.961], [3.154, 8.936, 8.707], [9.227, 8.287, 11.298], [3.02, 2.655, 9.519], [5.884, 4.93, 5.207], [5.542, 3.837, 21.551], [5.544, 7.338, 21.544], [8.07, 0.344, 21.745], [0.124, 7.154, 19.478], [8.067, 7.342, 21.742], [4.286, 0.337, 23.128], [5.557, 0.48, 19.363], [9.535, 3.84, 23.14], [2.816, 7.334, 21.735], [2.341, 4.856, 15.82], [4.278, 2.134, 19.616], [0.295, 0.35, 21.547], [1.351, 3.651, 17.861], [1.555, 5.598, 19.752], [4.287, 3.835, 23.134], [8.13, 2.211, 17.96], [2.587, 9.27, 17.295], [5.576, 2.089, 23.508], [8.766, 8.95, 16.11], [0.291, 3.837, 21.557], [9.536, 7.34, 23.129], [3.827, 3.619, 14.924], [0.104, 3.862, 19.447], [3.136, 2.083, 23.563], [1.07, 9.033, 19.704], [9.48, 2.172, 19.461], [0.327, 9.092, 23.491], [5.888, 9.148, 16.774], [1.704, 9.088, 22.024], [0.294, 7.336, 21.547], [2.82, 0.34, 21.738], [3.137, 9.085, 23.549], [9.114, -0.137, 18.332], [0.196, 0.44, 19.462], [5.509, 3.79, 19.438], [3.275, 7.394, 17.556], [8.386, 5.595, 23.562], [9.539, 0.341, 23.132], [5.546, 0.347, 21.549], [1.7, 2.087, 22.037], [5.642, 2.736, 14.918], [5.575, 9.088, 23.496], [9.25, 4.131, 17.68], [6.952, 5.59, 22.034], [2.795, 2.132, 18.248], [8.067, 3.841, 21.754], [9.45, 5.471, 19.853], [3.137, 5.59, 23.56], [7.916, 5.619, 18.408], [6.954, 9.092, 22.032], [1.475, 2.112, 19.945], [3.891, 0.126, 18.177], [7.494, 8.841, 17.822], [6.812, 2.112, 19.882], [4.284, 7.335, 23.124], [1.699, 5.585, 22.036], [8.388, 9.091, 23.56], [2.512, 5.591, 17.718], [0.326, 5.592, 23.508], [6.952, 2.091, 22.039], [0.573, 6.582, 17.51], [7.126, 6.673, 14.091], [4.876, 5.269, 14.988], [6.7, 9.342, 19.687], [6.631, 5.46, 19.895], [6.8, 3.819, 17.86], [6.588, 0.93, 17.64], [1.36, 0.628, 17.837], [8.388, 2.09, 23.568], [5.575, 5.589, 23.5], [0.328, 2.087, 23.511], [2.816, 3.836, 21.751], [0.92, 2.811, 13.778], [8.862, 7.567, 18.695], [2.193, 1.493, 12.344], [3.173, 9.687, 12.284], [7.009, 6.85, 17.141], [9.337, 1.697, 16.358], [9.877, -0.046, 16.554], [0.748, 9.183, 16.308], [10.184, 7.657, 16.172], [3.409, 2.228, 16.348], [10.044, 6.352, 14.962], [0.543, 5.136, 12.504], [3.913, 4.339, 18.366], [0.148, 4.165, 15.846], [8.951, 6.748, 12.966], [5.052, 0.562, 15.828], [5.424, 9.34, 13.925], [3.406, 9.49, 15.652], [6.877, 4.444, 14.222], [5.43, 7.504, 15.375]]}, "notes_on_the_results": {"known_limit": "Where our DFT code holds a lanthanide's 4f shell in the core, it uses pslibrary's PAW files with an added f projector. That projector was set by agreement with VASP, so a repeat in VASP isn't wholly independent. "}, "run_times": ["melt and quench of 2 cells with the learned potential PET-MAD, 64 runs (164 atoms): 3,313 to 5,301 s each on 4 vCPUs (AMD EPYC, Intel Xeon).", "r²SCAN relaxation in our DFT code, 128 runs (164 atoms): 157 to 1,051 s each on 16 vCPUs (AMD EPYC, Intel Xeon).", "HSE06 single point in our DFT code, 4 runs (164 atoms): 526 to 1,251 s each on 16 vCPUs (AMD EPYC, Intel Xeon)."]}